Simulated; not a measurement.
{"formula": "CsNa2Cd2Cl7", "space_group": "I4/mmm", "property": "orbital make-up of the electronic states", "method": {"name": "r²SCAN+rVV10, with Löwdin's projections of the states", "program": "our DFT code", "known_error": "In our tests on 61 crystals, our DFT code and VASP agreed within 0.05 eV on a centre and 1 point on a share nine times in ten, but another choice of orbitals often changes a share by 10 to 60% of itself, and typically moves a centre by 0.1 eV, or by 0.3 for an early metal's d and 0.7 for a metal's p."}, "notes": ["Our DFT code projects the states on free atoms' orbitals, made orthogonal by Löwdin's method, and our own script averages over energy, so counts and shares are approximate.", "A shell's centre is the mean energy of the middle 80% of its filled states, over all its element's atoms, and its marks are the means around their 10% and 90% points. Its count includes its share of the bonds, so a formally empty shell has one too.", "In our tests against measurement (in arXiv:1505.05245 and arXiv:2007.11150), r²SCAN put the d states of Zn and Cd 1.6 to 3.2 eV too high.", "Energies are from the valence-band top, and states are counted down to −17 eV. A shell may have gaps between its marks, so its centre is a mean and needn't be a level. Weight in a distant band can pull a mark far out, and the centre too.", "The shares of the highest filled and the lowest empty state are means over any states that are degenerate with them. Those within 0.3 eV can differ, since a flatter band nearby can outweigh that state.", "The empty d shell of Cs isn't projected on, so the other atoms' shares take in part of that weight.", "These states are calculated without spin–orbit coupling, which would split Cs 5p.", "The remaining notes are on the crystal's structure and ground state.", "The gap of a halide in r²SCAN+rVV10 is typically 25 to 35% too narrow, by our tests."], "caution": "Some of these results are doubtful; see the notes after them.", "structure": {"cell": {"a": 5.35, "c": 21.428}, "sites": [["Cs", "2a", 0, 0, 0], ["Na", "4d", 0, 0.5, 0.25], ["Cd", "4e", 0, 0, 0.3806], ["Cl", "2b", 0, 0, 0.5], ["Cl", "4e", 0, 0, 0.2603], ["Cl", "8g", 0, 0.5, 0.1195]], "relaxed_in": "r²SCAN+rVV10", "starting_structure": "a calculated one from the Alexandria database"}, "values": {"filled_shells": {"Cs 5p": {"electrons_per_atom": 6.0, "centre_eV": -5.72, "lower_mark_eV": -5.8, "upper_mark_eV": -5.7}, "Cd 4d": {"electrons_per_atom": 10.0, "centre_eV": -6.58, "lower_mark_eV": -6.9, "upper_mark_eV": -6.1}, "Cl 3p": {"electrons_per_atom": 5.7, "centre_eV": -1.22, "lower_mark_eV": -2.9, "upper_mark_eV": -0.3}}, "shares_within_0.3_eV_of_the_valence_band_top_percent": {"Cl 3p": 95, "Cd 4d": 4, "the rest": 1}, "shares_within_0.3_eV_of_the_conduction_band_bottom_percent": {"Cl 3p": 12, "the rest": 87}, "shares_of_the_highest_filled_state_percent": {"Cl 3p": 90, "Cd 4d": 9}, "shares_of_the_lowest_empty_state_percent": {"Cl 3p": 9, "the rest": 90}}, "ground_state": {"method": "r²SCAN+rVV10", "program": "our DFT code", "energy_above_hull_meV_per_atom": 18, "magnetic_order": "none"}, "notes_on_the_results": {"notes": ["The highest energy at which Cs 5p holds most of the states is −5.67 eV, and the next band begins 1.25 eV above that.", "The rest of the states lies in shells that aren't named, such as most elements' outer s, or in no orbital, as between the atoms. At the conduction-band bottom it is so large that the named shells are a poor description. Most metals' empty p shells aren't projected on, so their neighbours' counts and shares take in part of that weight."]}, "run_times": {"this_property": ["Our DFT code, r²SCAN+rVV10 single point with density of states (12 atoms, 5×5×5 k-mesh, 11×11×11 k-mesh for the density of states): 31 s on 16 vCPUs (Intel Xeon)."]}}